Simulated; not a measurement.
{"formula": "TlCrSnBr6", "space_group": "P312", "property": "electric field gradients and quadrupole couplings", "method": {"name": "r²SCAN+U+rVV10 (U = 1 eV on Cr)", "program": "dft", "known_error": "In our tests on 74 crystals, none a known magnet or with a U, 83 quadrupole couplings lay typically 10% from the measured ones, but small ones can be far off, and in four salts with nearly degenerate d orbitals Fe's Mössbauer splittings were mostly 1.6 to 3 times too large."}, "notes": ["The gradients are for atoms at rest. Vzz is the tensor's principal value of largest size. A coupling is the size of eQVzz/h, for the isotope's tabulated quadrupole moment Q (Stone, IAEA, INDC(NDS)-0833, 2021).", "Spin–orbit coupling is left out, which can move the gradients at and beside Tl and Sn. In our tests it moved some heavy elements' by next to nothing, and Bi's in Bi₂Se₃ by over half.", "We haven't compared a gradient at Tl with measurement, so the known error doesn't cover it.", "The gradients are those of the magnetic state, whose order, uneven filling of the orbitals or slight distortion can give a site a gradient or an asymmetry that the structure's symmetry forbids. Where it makes a site's atoms differ, the largest is given. An NQR line leaves out the hyperfine field of that order, which would split it.", "The remaining notes are on the crystal's structure and ground state.", "In our tests on five chlorides and bromides, the gap in r²SCAN with a U was up to 1.5 eV too narrow.", "r²SCAN+U+rVV10 can choose the wrong magnetic order, or give one to a crystal that really has none."], "caution": "Some of these results are doubtful; see the notes after them.", "structure": {"cell": {"a": 7.205, "c": 6.705}, "sites": [["Tl", "1a", 0, 0, 0], ["Cr", "1d", "1/3", "2/3", 0.5], ["Sn", "1f", "2/3", "1/3", 0.5], ["Br", "6l", 0.0453, 0.3888, 0.2767]], "relaxed_in": "r²SCAN+U+rVV10 (U = 1 eV on Cr)", "starting_structure": "a calculated one from the Alexandria database"}, "values": {"sites": {"Tl": {"Vzz_1e21_V_per_m2": -1.81, "asymmetry": 0.01}, "Cr": {"Vzz_1e21_V_per_m2": 0.126, "asymmetry": 0.07, "isotope": "53Cr", "quadrupole_coupling_size_MHz": 0.459, "highest_NQR_line_MHz": 0.229}, "Sn": {"Vzz_1e21_V_per_m2": 2.82, "asymmetry": 0.03}, "Br": {"Vzz_1e21_V_per_m2": -21.9, "asymmetry": 0.95, "Vzz_axis": "at 89° to its shortest bond (to Cr)", "isotope": "79Br", "quadrupole_coupling_size_MHz": 164, "highest_NQR_line_MHz": 93.4}}}, "ground_state": {"method": "r²SCAN+U+rVV10", "program": "dft", "energy_above_hull_meV_per_atom": 74, "magnetic_order": "antiferromagnetic"}, "notes_on_the_results": {"notes": ["By Löwdin's projections, Br's p orbital along the axis of Vzz holds 1.93 electrons, and the two across it 1.72 each on average. These counts move charge from anions to cations, so they compare only between sites with like neighbours, and to about 0.03 electron. In our tests such counts followed large changes of a gradient, but not always those of about 10%.", "Where the asymmetry is near 1, Vzz's sign and axis say little."]}, "run_times": {"this_property": ["r²SCAN+U+rVV10 single point with electric field gradients (18 atoms, 96 k-points, spin-polarised): 43 s on 16 vCPUs (AMD EPYC).", "r²SCAN+U+rVV10 single point (18 atoms, 96 k-points, spin-polarised): 2.6 min on 16 vCPUs (Intel Xeon).", "Together these used 53 vCPU-minutes."]}}